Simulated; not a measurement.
{"material": "amorphous SiO₂/largely crystalline HfO₂ with an oxide layer of 75% Dy and 25% Sm", "family": "dipole layers between amorphous silica and largely crystalline hafnia", "design": {"dopant": "Dy", "codopant": "Sm", "share": 25}, "added_cations_1e14_per_cm2": {"Dy": 5.44, "Sm": 1.81}, "method": "Learned potentials made this structure. NEP89 quenched the two films, and PET-MAD relaxed them, and then, with every mass set to 25 u, melted the middle of the stack at 5000 K, held it at 3200 K for 4.5 ps, cooled it to 1400 K in 9 ps and then to 100 K, and relaxed it. r²SCAN in our DFT code at 500 eV (PAW, Γ point, dipole correction) then relaxed it for up to 12 steps, towards 0.12 eV/Å. Atoms tagged 0 stayed where the potentials put them, and those tagged 2 moved as one body. The undoped stacks' and crystalline oxides' values were calculated beforehand in our DFT code, with the same PAW files. A threshold shift is the vacuum step of a blank, which is the same stack with a layer of HfO₂, less this stack's. The learned potential is poor for open 4f shells, so it melted Y in place of Dy, and only the DFT relaxation tells the two apart. There Dy is trivalent, with its 4f electrons held in the core, so their levels are left out of the gap. The learned potential is poor for open 4f shells, so it melted Y in place of Sm, and only the DFT relaxation tells the two apart. There Sm is trivalent, with its 4f electrons held in the core, so their levels are left out of the gap.", "check_against_measurements": "This method missed its check: for six elements, differences between mean shifts were 0.32 V off, where 0.25 was allowed and predicting no change gives 0.44. That supports a large change's direction, and not its size. The other quantities are unchecked. Measured with Dy alone, in other stacks: about −0.25 V from a 1 nm cap, of which an unknown share reached the interface (Van Elshocht et al., Journal of Vacuum Science and Technology B 27, 209, 2009). No measured shift was compared for Sm.", "limits": "There is no silicon channel, gate metal or fixed charge, and the layer was put at the interface by hand. The potentials have no explicit long-range electrostatics. PET-MAD's energies favour large dipoles more than r²SCAN's do, so it probably exaggerates differences between layers. The slab's free faces can set its gap. The melt's height is fixed by an assumed volume for each oxide, which the added thickness mostly repeats.", "note": "This is one small glass. Its step scatters from glass to glass by 0.6 to 1.2 V, depending on the layer, so only the mean of many is a prediction. A state's shares are as our DFT code divides it among the atoms, and another division would give other shares.", "caution": "Some of these results are doubtful; see the notes after them.", "zero_of_the_shifts": "The blank only adds HfO₂ to HfO₂, which should shift nothing, yet its vacuum step lies 0.26 ± 0.05 V from that of the stack with no layer, for an unknown cause. So the zero of these shifts is unsure by about that much, and those from the blank were mostly more negative than the measured ones.", "threshold_shift_of_all_cells_V": {"mean": -0.396, "standard_error": 0.062, "cells": 128, "mean_from_the_stack_with_no_layer": -0.131}, "r2SCAN": {"vacuum_step_hafnia_less_silica_eV": -0.526, "slab_gap_eV": 4.276, "highest_filled_state_shares": {"Si": 0.0, "O": 0.94, "Hf": 0.05, "Sm": 0.0, "Dy": 0.0}, "lowest_empty_state_shares": {"Si": 0.22, "O": 0.68, "Hf": 0.05, "Sm": 0.01, "Dy": 0.04}, "threshold_shift_V": -1.496, "largest_force_left_eV_per_angstrom": 1.219, "dopants": {"Dy": {"effective_coordination_number": 5.59, "oxygen_bond_angstrom": 2.271, "share_of_its_oxygens_on_Si": 0.53, "share_of_its_oxygens_on_Hf": 0.62}, "Sm": {"effective_coordination_number": 5.37, "oxygen_bond_angstrom": 2.342, "share_of_its_oxygens_on_Si": 0.27, "share_of_its_oxygens_on_Hf": 0.82}}, "Si_O_Si_bridges": 40, "oxygens_on_one_Si": 16, "O_O_bonds": 0}, "structure_from_the_learned_potentials": {"cell_angstrom": [10.5, 10.5, 29.0], "elements": "Si O Si O Si O Si Si O O O Si O Si O O O Si O O O O Si O Si O O O O Si O O O O O O Si Si Si Si Si O O O O O Si O O O O O O O O O Si O O O Si Si O O O Si O Si O O Si Si O O Hf Hf O O Hf O Hf O O O O Hf Hf O Hf O Hf O O Hf O O O O O Hf O Hf O O O O Hf O O O O Hf O O Hf O O Hf Hf O O Hf O Hf Hf O Hf O O O Hf O O O Hf O O O O O O Hf Hf O Sm Dy Dy O O O Sm O O Dy Dy O O O O O Dy Dy O O", "tags": "01010000111111011111110110011001001011101000011110000010000101001101001012122112212112211222111221112121111122121111221112221212122122122212122211111111111111111111", "positions_angstrom": [[3.743, 9.258, 7.143], [5.884, 4.259, 9.861], [0.996, 9.025, 6.301], [4.326, 2.632, 11.146], [5.669, 6.847, 7.309], [3.729, 0.395, 7.356], [1.188, 6.043, 5.982], [9.689, 3.949, 5.75], [6.445, 10.002, 12.243], [0.84, 8.49, 12.898], [9.172, 1.07, 13.151], [8.723, 1.699, 9.143], [1.741, 6.926, 9.853], [1.814, 5.351, 10.284], [6.398, 7.084, 8.734], [6.093, 7.602, 12.589], [7.264, 3.234, 11.971], [5.046, 4.834, 17.474], [0.463, 4.637, 9.708], [9.331, 1.044, 10.524], [4.669, 4.735, 12.847], [1.513, 5.232, 11.929], [3.985, 4.706, 6.103], [0.922, 0.459, 12.293], [1.244, 3.822, 12.824], [5.349, 4.508, 5.178], [6.988, 3.467, 7.011], [8.395, 3.241, 9.599], [1.646, 9.884, 15.776], [10.188, 5.199, 8.416], [9.614, 4.097, 7.378], [0.185, 2.932, 11.97], [8.946, 6.193, 8.701], [3.477, 3.138, 6.342], [8.405, 8.695, 13.315], [4.702, 2.614, 8.423], [4.192, 3.219, 12.695], [7.285, 8.59, 12.089], [4.466, 3.508, 9.781], [4.295, 1.884, 7.039], [7.318, 4.015, 10.593], [2.595, 9.152, 5.994], [4.532, 5.652, 7.354], [8.241, 4.316, 5.045], [0.747, 9.041, 7.912], [3.153, 4.543, 9.817], [8.302, 7.798, 14.784], [7.904, 8.116, 10.639], [9.779, 8.228, 15.371], [8.18, 1.117, 6.007], [0.695, 7.567, 5.635], [9.844, 1.242, 8.016], [0.072, 10.287, 5.813], [0.232, 5.026, 5.164], [1.371, 9.384, 10.355], [2.716, 5.594, 5.578], [6.854, 4.629, 5.86], [5.634, 1.477, 6.226], [7.288, 1.22, 8.418], [5.626, 6.223, 18.213], [9.772, 1.103, 6.365], [10.123, 1.417, 11.903], [5.046, 8.304, 6.806], [3.22, 8.6, 8.536], [7.732, 5.586, 10.797], [7.725, 6.765, 9.674], [6.85, 6.189, 6.37], [1.724, 8.419, 9.125], [0.929, 5.877, 7.593], [10.278, 2.436, 5.566], [1.64, 9.508, 11.932], [7.044, 1.832, 6.922], [1.936, 1.576, 19.332], [3.08, 3.055, 21.942], [4.759, 9.092, 13.398], [1.831, 6.546, 23.528], [5.935, 4.801, 23.952], [9.632, 4.51, 20.27], [2.618, 9.667, 19.722], [0.685, 4.797, 23.955], [1.832, 3.049, 23.528], [9.718, 1.499, 20.275], [8.33, 3.048, 21.943], [0.608, 3.117, 17.702], [6.24, 0.395, 17.44], [9.743, 8.297, 22.424], [7.082, 3.049, 23.529], [3.408, 4.946, 17.828], [0.548, 3.09, 19.655], [0.687, 8.297, 23.949], [4.494, 8.301, 22.424], [5.609, 10.05, 22.139], [10.127, 1.144, 16.05], [5.682, 10.4, 19.341], [8.575, 6.535, 18.878], [0.687, 1.299, 23.951], [8.329, 6.552, 21.942], [7.177, 1.122, 19.932], [5.38, 3.324, 18.053], [1.449, 8.07, 16.829], [3.128, 4.802, 23.901], [6.934, 6.608, 19.782], [0.357, 6.545, 22.139], [1.205, 9.745, 18.285], [3.206, 7.665, 17.612], [9.734, 8.353, 20.343], [1.365, 1.046, 17.159], [4.306, 4.997, 20.37], [0.36, 3.049, 22.138], [3.078, 10.048, 21.941], [6.962, 8.059, 15.596], [9.744, 4.797, 22.425], [1.715, 7.748, 19.921], [1.643, 4.852, 19.812], [8.233, 1.299, 16.921], [8.416, 6.271, 14.259], [8.379, 1.302, 23.9], [1.83, 10.047, 23.526], [8.743, 10.026, 19.799], [8.881, 10.201, 17.909], [4.26, 8.314, 20.225], [9.744, 1.3, 22.425], [5.936, 1.299, 23.954], [7.08, 6.55, 23.527], [7.832, 3.069, 19.903], [3.129, 8.299, 23.899], [3.224, 6.458, 19.497], [3.128, 1.301, 23.894], [6.975, 8.843, 19.673], [8.376, 4.8, 23.897], [4.494, 4.8, 22.425], [6.863, 4.702, 20.21], [8.379, 8.3, 23.901], [8.328, 10.051, 21.943], [10.443, 6.479, 19.622], [5.608, 3.05, 22.14], [3.079, 6.55, 21.942], [5.937, 8.302, 23.951], [2.81, 2.225, 16.443], [0.355, 10.048, 22.139], [3.942, 10.103, 18.265], [4.496, 1.299, 22.423], [7.082, 10.05, 23.53], [5.608, 6.551, 22.137], [4.991, 1.828, 15.974], [5.03, 8.695, 16.557], [3.718, 3.08, 19.548], [4.46, 1.172, 20.342], [0.699, 4.372, 14.237], [4.961, 2.237, 13.722], [1.654, 4.574, 16.43], [2.604, 3.025, 13.042], [5.292, 4.755, 15.893], [6.992, 1.517, 13.16], [10.441, 10.138, 14.409], [8.408, 2.876, 18.045], [7.181, 1.77, 15.303], [4.437, 7.616, 14.664], [3.197, 9.513, 12.298], [1.601, 6.635, 15.403], [5.866, 5.936, 14.132], [0.234, 6.555, 13.804], [4.885, 10.251, 14.985], [0.619, 6.422, 17.778]]}, "structure_after_r2SCAN": {"cell_angstrom": [10.5, 10.5, 29.0], "elements": "Si O Si O Si O Si Si O O O Si O Si O O O Si O O O O Si O Si O O O O Si O O O O O O Si Si Si Si Si O O O O O Si O O O O O O O O O Si O O O Si Si O O O Si O Si O O Si Si O O Hf Hf O O Hf O Hf O O O O Hf Hf O Hf O Hf O O Hf O O O O O Hf O Hf O O O O Hf O O O O Hf O O Hf O O Hf Hf O O Hf O Hf Hf O Hf O O O Hf O O O Hf O O O O O O Hf Hf O Sm Dy Dy O O O Sm O O Dy Dy O O O O O Dy Dy O O", "tags": "01010000111111011111110110011001001011101000011110000010000101001101001012122112212112211222111221112121111122121111221112221212122122122212122211111111111111111111", "positions_angstrom": [[3.743, 9.258, 7.143], [5.858, 4.218, 9.895], [0.996, 9.025, 6.301], [4.203, 2.52, 11.046], [5.669, 6.847, 7.309], [3.729, 0.395, 7.356], [1.188, 6.043, 5.982], [9.689, 3.949, 5.75], [6.287, 9.776, 12.201], [0.568, 8.273, 12.658], [9.06, 0.967, 13.042], [8.714, 1.662, 9.14], [1.749, 6.904, 9.854], [1.821, 5.316, 10.25], [6.398, 7.084, 8.734], [6.048, 7.326, 12.503], [7.208, 3.169, 11.985], [4.955, 4.539, 17.398], [0.466, 4.61, 9.678], [9.258, 0.894, 10.467], [4.591, 4.477, 12.85], [1.515, 5.087, 11.872], [3.985, 4.706, 6.103], [0.818, 0.286, 12.292], [1.162, 3.647, 12.7], [5.349, 4.508, 5.178], [6.988, 3.467, 7.011], [8.394, 3.193, 9.621], [1.436, 9.661, 15.459], [10.188, 5.199, 8.416], [9.614, 4.097, 7.378], [0.175, 2.759, 11.764], [8.946, 6.193, 8.701], [3.477, 3.138, 6.342], [8.237, 8.532, 13.364], [4.702, 2.614, 8.423], [4.081, 2.989, 12.627], [7.177, 8.408, 12.084], [4.438, 3.485, 9.771], [4.295, 1.884, 7.039], [7.297, 3.948, 10.609], [2.595, 9.152, 5.994], [4.532, 5.652, 7.354], [8.241, 4.316, 5.045], [0.747, 9.041, 7.912], [3.16, 4.544, 9.752], [8.185, 7.491, 14.757], [7.904, 8.036, 10.658], [9.66, 7.939, 15.301], [8.18, 1.117, 6.007], [0.695, 7.567, 5.635], [9.844, 1.242, 8.016], [0.072, 10.287, 5.813], [0.232, 5.026, 5.164], [1.32, 9.38, 10.29], [2.716, 5.594, 5.578], [6.854, 4.629, 5.86], [5.634, 1.477, 6.226], [7.288, 1.22, 8.418], [5.332, 6.017, 18.092], [9.772, 1.103, 6.365], [10.062, 1.269, 11.835], [5.046, 8.304, 6.806], [3.22, 8.6, 8.536], [7.739, 5.513, 10.772], [7.715, 6.715, 9.675], [6.85, 6.189, 6.37], [1.72, 8.394, 9.108], [0.929, 5.877, 7.593], [10.278, 2.436, 5.566], [1.495, 9.331, 11.882], [7.044, 1.832, 6.922], [1.362, 1.206, 18.977], [2.653, 2.701, 21.587], [4.615, 8.708, 13.312], [1.404, 6.193, 23.174], [5.507, 4.448, 23.597], [9.261, 4.26, 19.982], [2.204, 9.411, 19.404], [0.257, 4.444, 23.6], [1.404, 2.696, 23.173], [9.366, 0.931, 19.974], [7.902, 2.695, 21.588], [0.213, 2.662, 17.161], [5.948, 0.104, 17.286], [9.316, 7.944, 22.069], [6.654, 2.696, 23.174], [3.316, 4.601, 17.532], [-0.264, 2.656, 19.065], [0.26, 7.944, 23.594], [4.066, 7.948, 22.069], [5.181, 9.697, 21.784], [9.785, 0.717, 15.87], [5.25, 10.066, 19.121], [8.312, 6.098, 18.424], [0.259, 0.946, 23.596], [7.901, 6.199, 21.587], [6.716, 0.78, 19.73], [5.334, 3.082, 18.14], [1.177, 7.829, 16.497], [2.7, 4.449, 23.546], [6.843, 6.387, 19.539], [-0.07, 6.192, 21.784], [0.818, 9.403, 17.946], [2.934, 7.279, 17.287], [9.274, 7.921, 19.982], [1.131, 0.731, 16.894], [3.826, 4.602, 20.037], [-0.068, 2.696, 21.783], [2.651, 9.695, 21.586], [6.825, 7.617, 15.552], [9.317, 4.444, 22.07], [1.379, 7.384, 19.52], [1.158, 4.343, 19.098], [8.008, 0.997, 16.784], [8.323, 6.023, 14.091], [7.951, 0.949, 23.545], [1.403, 9.694, 23.171], [8.361, 9.652, 19.493], [8.451, 9.783, 17.591], [3.883, 8.058, 19.885], [9.317, 0.946, 22.07], [5.509, 0.946, 23.599], [6.653, 6.197, 23.172], [7.049, 2.805, 19.654], [2.701, 7.946, 23.544], [3.027, 6.237, 19.178], [2.701, 0.948, 23.539], [6.56, 8.496, 19.34], [7.948, 4.447, 23.542], [4.066, 4.447, 22.07], [6.465, 4.56, 20.109], [7.952, 7.946, 23.546], [7.901, 9.698, 21.588], [10.169, 6.072, 19.213], [5.18, 2.696, 21.785], [2.652, 6.196, 21.587], [5.51, 7.949, 23.596], [2.678, 1.979, 16.556], [-0.072, 9.695, 21.784], [3.54, 9.782, 17.929], [4.069, 0.946, 22.068], [6.655, 9.696, 23.175], [5.18, 6.198, 21.782], [4.734, 1.396, 15.824], [4.839, 8.212, 16.473], [3.058, 2.778, 19.139], [3.919, 0.837, 19.981], [0.472, 4.15, 14.044], [4.812, 1.89, 13.544], [1.377, 4.409, 16.311], [2.497, 2.84, 13.012], [5.407, 4.419, 15.871], [6.881, 1.323, 13.017], [10.138, 9.86, 14.209], [8.34, 2.496, 18.137], [7.018, 1.464, 15.154], [4.37, 7.198, 14.549], [3.032, 9.197, 12.28], [1.465, 6.454, 15.044], [5.898, 5.614, 14.094], [0.053, 6.313, 13.547], [4.705, 9.809, 14.894], [0.27, 6.178, 17.332]]}, "notes_on_the_results": {"known_limit": "Where our DFT code holds a lanthanide's 4f shell in the core, it uses pslibrary's PAW files with an added f projector. That projector was set by agreement with VASP, so a repeat in VASP isn't wholly independent. "}, "run_times": ["melt and quench of 2 cells with the learned potential PET-MAD, 64 runs (164 atoms): 2,102 to 5,793 s each on 4 vCPUs (AMD EPYC, Intel Xeon).", "r²SCAN relaxation in our DFT code, 128 runs (164 atoms): 162 to 1,256 s each on 16 vCPUs (AMD EPYC, Intel Xeon).", "HSE06 single point in our DFT code, 4 runs (164 atoms): 432 to 1,277 s each on 16 vCPUs (AMD EPYC, Intel Xeon)."]}